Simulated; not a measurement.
{"formula": "BaCoPdSb2", "space_group": "P4/nmm", "property": "magnetic ground state among collinear orders", "method": {"name": "r²SCAN", "program": "dft", "known_error": "On metals of V to Ni other than oxides and halides in our tests, it told rightly whether a magnet has a net moment or is an antiferromagnet in 82 of 96, made strong magnets' net moments 14% too large on average, and gave moments to 13 of 22 that have no magnetic order. Its competing phases and elements may have used any of our builds. Put on one zero, their energies agreed within 0.13 meV per atom in nine of ten, but about one magnetic run in fifty ended in another state."}, "notes": ["The moments are spins alone, and a site's is that within a sphere whose radius is about 0.4 of its atom's shortest bond.", "The values with spin–orbit coupling rest on a further run, with no atom moved and the spins started along c. All the others leave it out.", "r²SCAN puts the magnetic metals Cr, Fe and Co too low in energy beside many of their compounds, so one that has been made can seem unstable, most of all where that element is among its competing phases.", "Plain r²SCAN's moments in the antiferromagnetic metals that we tested were about right where the measured ones are large, but 1 to 2 μB too high where those are about 2 μB or less. Plain r²SCAN also gives moments, small or large, to many metals that have no magnetic order."], "caution": "Some of these results are doubtful; see the notes after them.", "values": {"magnetic_order": "antiferromagnetic", "kind_of_order_is_decided_in_this_method": true, "net_moment_μB_per_formula_unit": 0.0, "site_moments_μB": {"Co": [1.83, -1.83]}, "with_spin_orbit": {"sizes_of_spin_moments_μB": {"Co": 1.82}}, "without_it_on_the_same_k_points": {"sizes_of_spin_moments_μB": {"Co": 1.82}}, "list_of_orders": [{"order": "the ground state's order (spins opposed in half of the Co–Co pairs at 3.34 Å, half at 4.72 Å and none at 10.85 Å)", "energy_meV_per_magnetic_atom": -34}, {"order": "spins opposed in half of the Co–Co pairs at 3.34 Å, half at 4.72 Å and all at 10.85 Å", "energy_meV_per_magnetic_atom": -33}, {"order": "spins opposed in all of the Co–Co pairs at 3.34 Å, none at 4.72 Å and all at 10.85 Å", "energy_meV_per_magnetic_atom": -2.9}, {"order": "spins opposed in all of the Co–Co pairs at 3.34 Å, none at 4.72 Å and none at 10.85 Å", "energy_meV_per_magnetic_atom": -2.0}, {"order": "parallel spins", "energy_meV_per_magnetic_atom": 0}]}, "structure": {"origin_choice": 2, "cell": {"a": 4.695, "c": 10.926}, "sites": [["Ba", "2c", 0.25, 0.25, 0.2424], ["Co", "2a", 0.75, 0.25, 0], ["Pd", "2c", 0.25, 0.25, 0.6247], ["Sb", "2b", 0.75, 0.25, 0.5], ["Sb", "2c", 0.25, 0.25, 0.8813]], "relaxed_in": "r²SCAN", "starting_structure": "a calculated one from the Open Quantum Materials Database"}, "ground_state": {"method": "r²SCAN", "program": "dft", "energy_above_hull_meV_per_atom": 124}, "notes_on_the_results": {"notes": ["By their coarse meshes of k-points, the list's energies can be several meV off.", "Spins are opposed in half of the Co–Co pairs at 3.32 Å and in half at 4.69 Å. The spins form (100) layers 2.3 Å apart, two up and two down.", "This is the lowest state found from nine collinear starts. The list's distances and energies, per Co, are from rougher runs with fewer k-points, on the structure to which parallel spins first relaxed. With the two compared states relaxed and with the full k-points, this state lies 30 meV per Co below parallel spins. The list leaves out further states, from −1.8 up.", "Parallel spins gain 16.6 meV per Co by a distortion that changes the crystal's symmetry, to which an opposed order led, and the comparison allows for that.", "In its magnetic order, a distortion strains the crystal by up to 0.4% and shifts atoms by up to 0.10 Å, which is averaged out in the structure that is given."]}}